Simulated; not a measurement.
{"material": "amorphous Zn₇₀Si₁₆In₁₄ oxide", "family": "amorphous oxide semiconductors", "design": {"base": "Zn", "second": "Si", "second_percent": 16, "third": "In", "third_percent": 14, "fourth": null, "fourth_percent": 0}, "nominal_atomic_percent": {"In": 6.28, "O": 55.16, "Si": 7.17, "Zn": 31.39}, "method": "The learned potential PET-MAD-S 1.6 cooled 6 melts of about 97 atoms (starting temperature 2400 to 2700 K) at 54 to 60 K/ps, with its pressure corrected to DFT's, to 45% of their starting temperature, and then to 300 K in a few ps. r²SCAN+rVV10 then relaxed each glass's atoms and volume at 0 K. Springs kept the hot anions from pairing. So fast a quench leaves more disorder than a real glass has, and the composition may really crystallise or unmix. VASP then calculated the cells in r²SCAN+rVV10 at one k-point, without spin. A cell counts as relaxed if no force is over 0.15 eV/Å. A learned potential proposes how the ions follow a strain or a field, and directions in which it slides are pinned. That can leave one cell's modulus a fifth too high. The moduli are Voigt's averages, an upper bound. Neighbours are counted within 1.32 times the cation's usual distance to its three nearest anions, and their means are over the cations. The mean bond length averages each kind of bond's median. The formation energy is from the elements' crystals and molecules, whose runs had their own cutoff and k-meshes, with no correction. The electrons' responses are plain r²SCAN's. ε∞ is from our DFT code, by perturbation theory on a 3×3×3 mesh, with the cells as VASP had relaxed them. The ions' part of κ is VASP's, with Born charges from a finite field at one k-point. The spectrum is VASP's, of independent electrons on a 3×3×3 mesh, with the empty bands raised by HSE06's shift. Tauc's line is fitted where α is 30,000 to 200,000 per cm, and no gap is given where it ends well below the cells' lowest transitions. The index is at 633 nm, from our DFT code's ε∞, with that spectrum's dispersion.", "check_against_measurements": {"summary": "Against measurements on dense films and bulk glasses of oxides and oxynitrides, this method's mean error, and its root-mean-square error in a change, were: density 1% low and 5% (45 cases); Young's modulus 18% low and 21% (29 cases); index 1% high and 3% (34 cases); dielectric constant κ 3% low and 37% (76 cases); Tauc gap 13% low and 23% (31 cases, and 1 with no value). Over amorphous materials of all sorts, they were 1% high and 2% for 50 bond lengths, and 1% high and 13% for 53 coordination numbers. No formation energy or thermal conductivity was compared. Those cases had ε∞ from VASP's finite field at one k-point, so the index and κ with our DFT code's ε∞ haven't been compared with measurements.", "properties": {"density": {"bar": "met", "least_change_taken_as_resolved": "12%"}, "Young's modulus": {"bar": "missed, with an error in a change of 21% (23% among films), against a bar of 11% and 64% for predicting no change", "least_change_taken_as_resolved": "26%"}, "refractive index": {"bar": "missed, with an error in a change of 4.1% among films, against a bar of 3.5% and 19% for predicting no change", "least_change_taken_as_resolved": "7%"}, "dielectric constant κ": {"bar": "missed, with an error in a change of 37% (45% among films), against a bar of 15% and 90% for predicting no change", "least_change_taken_as_resolved": "57%"}, "mean bond length": {"bar": "missed, with an error in a change of 2.7% among films, against a bar of 2% and 22% for predicting no change", "least_change_taken_as_resolved": "4%"}, "mean coordination number": {"bar": "missed, with an error in a change of 13% (15% among films), against a bar of 10% and 69% for predicting no change", "least_change_taken_as_resolved": "17%"}}}, "density_g_per_cm3": {"mean": 5.197, "standard_error": 0.031, "cells": 6}, "youngs_modulus_gpa": {"mean": 92.765, "standard_error": 2.533, "cells": 6}, "refractive_index": {"mean": 1.973, "standard_error": 0.008, "cells": 4}, "static_dielectric_constant": {"mean": 11.077, "standard_error": 0.641, "cells": 4}, "mean_coordination": {"mean": 4.351, "standard_error": 0.022, "cells": 6}, "mean_bond_length_angstrom": {"mean": 1.963, "standard_error": 0.003, "cells": 6}, "formation_energy_ev_per_atom": {"mean": -1.888, "standard_error": 0.004, "cells": 6}, "reuss_lower_bound_on_youngs_modulus_gpa": 85.74, "neighbours": {"In": {"O": {"number": 5.583, "median_distance_angstrom": 2.154}}, "O": {"In": {"number": 0.624, "median_distance_angstrom": 2.154}, "Si": {"number": 0.522, "median_distance_angstrom": 1.634}, "Zn": {"number": 2.394, "median_distance_angstrom": 1.984}}, "Si": {"O": {"number": 4.0, "median_distance_angstrom": 1.634}}, "Zn": {"O": {"number": 4.19, "median_distance_angstrom": 1.984}}}, "notes_on_the_results": {"remarks": ["HSE06's highest filled and lowest empty levels at Γ, which may be a defect's, lie 2.85, 2.85, 2.66, 2.73 eV apart in the cells. It puts the six levels on each side of the gap 1.27 eV further apart, on average, than r²SCAN does.", "No Tauc gap is given, since the fitted line ends below the cells' lowest transitions.", "The cells' own indices are 1.977, 1.952, 1.968, 1.992, and those cells' mean density is 5.208 g/cm³."]}, "run_times": ["r²SCAN response to a field in our DFT code, 4 runs (96 to 98 atoms): 26 to 29 s each on one H100."]}